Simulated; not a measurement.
{"material": "amorphous Hf₅₉Zr₄₁ oxynitride with 27% N", "family": "amorphous high-κ oxides", "design": {"base": "Zr", "second": "Hf", "second_percent": 59, "third": null, "third_percent": 0, "fourth": null, "fourth_percent": 0, "nitrogen": 27}, "nominal_atomic_percent": {"Hf": 21.36, "N": 17.22, "O": 46.57, "Zr": 14.84}, "method": "One cell of this glass, which learned potentials quenched from the melt and DFT then relaxed. One cell's values scatter about the glass's. Springs kept the hot anions from pairing. So fast a quench leaves more disorder than a real glass has, and the composition may really crystallise or unmix. VASP then calculated the cells in r²SCAN+rVV10 at one k-point, without spin. A cell counts as relaxed if no force is over 0.15 eV/Å. A learned potential proposes how the ions follow a strain or a field, and directions in which it slides are pinned. That can leave one cell's modulus a fifth too high. The moduli are Voigt's averages, an upper bound. Neighbours are counted within 1.32 times the cation's usual distance to its three nearest anions, and their means are over the cations. The mean bond length averages each kind of bond's median. The formation energy is from the elements' crystals and molecules, whose runs had their own cutoff and k-meshes, with no correction. The electrons' responses are plain r²SCAN's. The spectrum is of independent electrons on a finer mesh, with the empty bands raised by HSE06's shift. Tauc's line is fitted where α is 30,000 to 200,000 per cm, and no gap is given where it ends well below the cells' lowest transitions. The index is at 633 nm, from ε∞ in a finite field, with that spectrum's dispersion.", "check_against_measurements": {"summary": "Against measurements on dense films and bulk glasses of oxides and oxynitrides, this method's mean error, and its root-mean-square error in a change, were: density 1% low and 5% (45 cases); Young's modulus 18% low and 21% (29 cases); index 1% high and 3% (34 cases); dielectric constant κ 3% low and 37% (76 cases); Tauc gap 13% low and 23% (31 cases, and 1 with no value). Over amorphous materials of all sorts, they were 1% high and 2% for 50 bond lengths, and 1% high and 13% for 53 coordination numbers. No formation energy or thermal conductivity was compared.", "properties": {"density": {"bar": "met", "least_change_taken_as_resolved": "12%"}, "Young's modulus": {"bar": "missed, with an error in a change of 21% (23% among films), against a bar of 11% and 64% for predicting no change", "least_change_taken_as_resolved": "26%"}, "refractive index": {"bar": "missed, with an error in a change of 4.1% among films, against a bar of 3.5% and 19% for predicting no change", "least_change_taken_as_resolved": "7%"}, "dielectric constant κ": {"bar": "missed, with an error in a change of 37% (45% among films), against a bar of 15% and 90% for predicting no change", "least_change_taken_as_resolved": "57%"}, "Tauc gap": {"bar": "missed, with an error in a change of 23%, against a bar of 9% and 39% for predicting no change", "least_change_taken_as_resolved": "26%"}, "mean bond length": {"bar": "missed, with an error in a change of 2.7% among films, against a bar of 2% and 22% for predicting no change", "least_change_taken_as_resolved": "4%"}, "mean coordination number": {"bar": "missed, with an error in a change of 13% (15% among films), against a bar of 10% and 69% for predicting no change", "least_change_taken_as_resolved": "17%"}}}, "known_limit": "In the comparison with measurements, five of nine films with much La or Zr had a calculated κ of 1.6 to 1.8 times the measured one, though two of LaLuO₃ had a third too little. So a rise in κ that comes from adding either may not be real.", "atoms_in_the_cell": {"Hf": 21, "N": 16, "O": 46, "Zr": 14}, "density_g_per_cm3": 8.198, "youngs_modulus_gpa": 165.261, "mean_coordination": 6.257, "mean_bond_length_angstrom": 2.134, "formation_energy_ev_per_atom": -3.145, "static_dielectric_constant": 24.275, "refractive_index": 2.363, "tauc_gap_ev": 3.705, "bulk_modulus_gpa": 143.271, "shear_modulus_gpa": 63.185, "electronic_dielectric_constant": 5.296, "hse06_gap_between_levels_at_gamma_ev": 3.521, "failures": [], "structure_from_the_learned_potential": {"cubic_cell_side_angstrom": 10.668, "positions_angstrom": {"Hf": [[3.801, 8.966, 10.488], [0.469, 6.064, 7.933], [9.702, 0.186, 2.684], [8.612, 3.684, 4.746], [6.793, 9.687, 1.04], [6.905, 2.155, 2.407], [1.093, 2.981, 10.614], [0.864, 10.444, 0.003], [8.271, 4.787, 10.167], [7.856, 0.601, 5.512], [2.911, 4.036, 7.96], [6.241, 3.375, 7.364], [8.117, 6.369, 7.096], [9.756, 7.588, 0.505], [5.32, 6.549, 1.689], [3.689, 3.846, 2.274], [4.75, 2.202, 10.063], [7.774, 1.558, 9.9], [2.496, 5.876, 0.083], [6.517, 9.995, 8.025], [2.095, 10.276, 5.066]], "N": [[7.297, 4.681, 6.055], [0.495, 1.447, 1.359], [2.742, 2.345, 9.361], [2.222, 5.916, 6.852], [6.361, 7.503, 3.233], [6.323, 2.012, 5.73], [3.702, 6.849, 9.373], [5.696, 8.152, 0.325], [8.469, 10.489, 7.314], [4.263, 3.933, 6.257], [2.39, 9.933, 9.272], [6.628, 2.73, 0.427], [1.597, 4.197, 1.574], [5.988, 1.334, 8.672], [1.414, 4.81, 9.341], [4.63, 5.334, 3.338]], "O": [[0.877, 10.347, 6.725], [10.501, 3.672, 3.84], [8.639, 9.774, 4.129], [3.428, 2.084, 1.2], [9.785, 3.292, 10.072], [9.385, 5.523, 1.12], [0.225, 1.144, 9.077], [4.758, 6.725, 5.622], [2.688, 3.577, 4.088], [1.048, 7.163, 0.669], [9.759, 4.776, 7.148], [3.324, 0.927, 6.362], [8.291, 8.489, 1.612], [10.263, 7.371, 2.677], [4.806, 3.859, 8.839], [1.345, 2.856, 7.144], [1.105, 7.899, 8.335], [2.819, 1.081, 3.785], [9.344, 6.39, 9.403], [8.026, 3.048, 8.494], [8.457, 1.725, 3.705], [8.264, 0.759, 1.286], [2.535, 9.864, 1.297], [1.791, 6.267, 3.563], [3.789, 9.357, 3.545], [7.001, 5.351, 8.551], [4.871, 0.047, 0.335], [7.177, 7.916, 8.154], [6.093, 0.122, 2.66], [4.98, 2.352, 3.109], [6.19, 9.934, 5.908], [10.076, 9.207, 9.83], [4.816, 8.899, 8.492], [0.064, 9.446, 1.61], [9.195, 2.205, 6.108], [4.198, 4.926, 0.684], [1.071, 8.89, 4.21], [7.358, 7.366, 5.488], [8.946, 5.725, 4.089], [7.185, 3.963, 3.311], [0.326, 0.802, 4.103], [3.431, 7.417, 1.418], [7.426, 10.183, 9.892], [6.726, 5.807, 0.372], [3.36, 8.915, 5.988], [9.786, 7.514, 6.854]], "Zr": [[10.09, 9.325, 7.74], [5.18, 8.576, 4.849], [2.132, 0.896, 8.031], [1.202, 2.324, 3.124], [1.697, 8.172, 2.528], [5.828, 6.92, 9.33], [4.071, 0.401, 2.274], [0.05, 5.381, 2.721], [2.974, 7.896, 7.694], [8.44, 7.756, 3.693], [10.069, 2.823, 7.768], [4.339, 2.233, 5.169], [3.15, 5.437, 5.018], [6.31, 5.663, 4.514]]}}, "structure_relaxed_by_dft": {"cubic_cell_side_angstrom": 10.663, "positions_angstrom": {"Hf": [[3.805, 8.986, 10.504], [0.459, 6.04, 7.904], [9.742, 0.23, 2.685], [8.618, 3.677, 4.778], [6.797, 9.682, 1.038], [6.929, 2.157, 2.411], [1.06, 2.954, 10.611], [0.86, 10.422, 0.006], [8.208, 4.732, 10.19], [7.874, 0.59, 5.506], [2.916, 4.035, 7.948], [6.246, 3.398, 7.37], [8.106, 6.383, 7.109], [9.724, 7.566, 0.467], [5.294, 6.558, 1.685], [3.684, 3.844, 2.265], [4.771, 2.273, 10.078], [7.836, 1.562, 9.906], [2.459, 5.862, 0.078], [6.493, 10.011, 8.038], [2.117, 10.274, 5.066]], "N": [[7.298, 4.71, 6.064], [0.492, 1.433, 1.4], [2.765, 2.355, 9.36], [2.235, 5.91, 6.866], [6.325, 7.522, 3.229], [6.366, 2.043, 5.712], [3.668, 6.843, 9.363], [5.688, 8.149, 0.303], [8.47, 10.516, 7.344], [4.258, 3.918, 6.265], [2.372, 9.868, 9.244], [6.7, 2.796, 0.424], [1.584, 4.19, 1.573], [5.999, 1.373, 8.701], [1.366, 4.772, 9.339], [4.648, 5.315, 3.324]], "O": [[0.903, 10.338, 6.73], [10.494, 3.705, 3.862], [8.668, 9.773, 4.126], [3.431, 2.078, 1.193], [9.698, 3.179, 10.13], [9.38, 5.491, 1.084], [0.285, 1.158, 9.123], [4.774, 6.707, 5.585], [2.705, 3.591, 4.088], [1.017, 7.139, 0.666], [9.782, 4.739, 7.061], [3.369, 0.908, 6.366], [8.253, 8.415, 1.579], [10.243, 7.366, 2.669], [4.809, 3.898, 8.843], [1.369, 2.82, 7.136], [1.045, 7.871, 8.336], [2.832, 1.098, 3.809], [9.305, 6.356, 9.351], [8.045, 3.04, 8.449], [8.485, 1.728, 3.694], [8.27, 0.756, 1.279], [2.521, 9.864, 1.292], [1.792, 6.273, 3.557], [3.807, 9.38, 3.562], [6.986, 5.321, 8.55], [4.9, 0.034, 0.377], [7.134, 7.914, 8.149], [6.117, 0.13, 2.683], [4.993, 2.346, 3.083], [6.198, 9.958, 5.935], [10.062, 9.198, 9.811], [4.789, 8.921, 8.494], [0.021, 9.427, 1.589], [9.219, 2.177, 6.091], [4.183, 4.917, 0.673], [1.05, 8.935, 4.176], [7.346, 7.391, 5.487], [8.872, 5.73, 4.053], [7.18, 3.943, 3.344], [0.338, 0.844, 4.142], [3.407, 7.411, 1.404], [7.428, 10.188, 9.889], [6.706, 5.816, 0.376], [3.353, 8.88, 5.982], [9.773, 7.508, 6.812]], "Zr": [[10.093, 9.307, 7.726], [5.206, 8.566, 4.868], [2.18, 0.89, 8.031], [1.21, 2.352, 3.172], [1.662, 8.163, 2.512], [5.801, 6.896, 9.318], [4.084, 0.409, 2.293], [0.015, 5.387, 2.707], [2.931, 7.954, 7.732], [8.431, 7.775, 3.689], [10.072, 2.806, 7.745], [4.372, 2.234, 5.158], [3.158, 5.461, 5.014], [6.349, 5.659, 4.485]]}}, "run_times": ["melt and quench on the learned potential PET-MAD-S 1.6 (with VASP's single points, to correct its pressure), 6 runs (97 to 105 atoms): 3,573 to 10,394 s each on 4 vCPUs (AMD EPYC, Intel Xeon).", "r²SCAN+rVV10 relaxation in VASP, 6 runs (97 to 105 atoms): 445 to 2,158 s each on 16 vCPUs (AMD EPYC).", "r²SCAN response to a field in VASP, 4 runs (97 to 105 atoms): 1,060 to 1,370 s each on 16 vCPUs (AMD EPYC, Intel Xeon).", "r²SCAN+rVV10 force constants in VASP, 4 runs (97 to 105 atoms): 473 to 813 s each on 16 vCPUs (AMD EPYC, Intel Xeon).", "r²SCAN+rVV10 elastic constants in VASP, 6 runs (97 to 105 atoms): 803 to 1,393 s each on 16 vCPUs (AMD EPYC, Intel Xeon).", "HSE06 levels in VASP, 4 runs (97 to 105 atoms): 221 to 474 s each on 16 vCPUs (AMD EPYC, Intel Xeon).", "r²SCAN optical spectrum in VASP, 4 runs (97 to 105 atoms): 551 to 1,331 s each on 16 vCPUs (AMD EPYC, Intel Xeon)."]}